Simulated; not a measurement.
{"formula": "Na3PaS4", "space_group": "P2/c", "property": "spin–orbit splittings at the band edges", "method": {"name": "r²SCAN with spin–orbit coupling", "program": "dft", "known_error": "In our tests on 11 semiconductors with no atom heavier than tellurium, r²SCAN's split-off energies were typically 5% under the measured ones (in Carrier and Wei, arXiv:cond-mat/0403409), while its gaps are usually too narrow, and its spin splittings have had only one test against measurement (Sakano et al., arXiv:1205.3005)."}, "notes": ["The bands, and so the gap, were made self-consistent with spin–orbit coupling, with no atom moved.", "The crystal has an inversion, which with time reversal keeps every level twofold, so no band's spins are split.", "Coordinates of k are in the reciprocal axes of the conventional cell.", "The remaining notes are on the crystal's structure and ground state.", "Few compounds of Pa have been made, so a missing competing phase is likelier than usual.", "The gap in r²SCAN is typically 20 to 30% too narrow, by our tests.", "With spin–orbit coupling a gap in r²SCAN is usually too narrow, so it needn't be nearer the real one than the gap without."], "caution": "The crystal's structure or ground state is in some doubt; see the notes after the results.", "values": {"r²SCAN_gap_without_the_coupling_eV": 2.12, "r²SCAN_gap_with_the_coupling_eV": 1.96, "valence_top_at": "near k = (0.5, 0, −0.42)", "conduction_bottom_at": "near k = (0.42, 0.5, −0.25)", "valence_spin_splitting_meV": 0, "valence_spin_splitting_coefficient_α_eV_Å": 0, "conduction_spin_splitting_meV": 0, "conduction_spin_splitting_coefficient_α_eV_Å": 0}, "structure": {"cell": {"a": 6.994, "b": 8.091, "c": 6.949, "beta": 110.04}, "sites": [["Na", "2e", 0, 0.1084, 0.25], ["Na", "2e", 0, 0.6317, 0.25], ["Na", "2f", 0.5, 0.8798, 0.25], ["Pa", "2f", 0.5, 0.3617, 0.25], ["S", "4g", 0.2604, 0.1441, 0.0227], ["S", "4g", 0.2803, 0.3938, 0.4983]], "relaxed_in": "r²SCAN", "starting_structure": "a guess, made by putting other elements into another crystal's structure, and relaxing or resizing it with learned potentials"}, "ground_state": {"method": "r²SCAN", "program": "dft", "energy_above_hull_meV_per_atom": 0, "magnetic_order": "none"}, "notes_on_the_results": {"notes": ["Without the coupling, neither edge is a threefold level that lies clear of the other bands, so no split-off energy is given.", "The remaining notes are on the crystal's structure and ground state.", "Learned potentials relaxed some other structures of this formula and put them higher, and DFT didn't calculate them, so one may still be lower."]}, "run_times": {"this_property": ["r²SCAN+SOC single point with band energies (16 atoms, 36 k-points, with a search for the band edges over many further k-points): 18 s on 16 vCPUs (Intel Xeon)."]}}